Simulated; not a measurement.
{"formula": "Sn5Se7", "space_group": "C2/m", "property": "Bader charges", "method": {"name": "r²SCAN+rVV10, with Bader's analysis of the density", "program": "our DFT code", "known_error": "In our tests on over 100 crystals, our DFT code's and VASP's mean charges of an element differed by 0.01 e in the median, and by about 0.3 e at most, in perchlorates, where our DFT code's match a calculation with all the electrons."}, "notes": ["Sites are numbered by element in the order of the structure's list, and are given only where an element's atoms differ by 0.05 e or more.", "A Bader charge is not an oxidation state: in a salt it's usually smaller, and in an alloy it also counts how the atoms share the space.", "Our own script averages the atoms' charges, and gives any maximum of the density on a bond between two like atoms of a non-metal or metalloid to those atoms.", "Electrons between the atoms, as in an electride, count as an atom's unless the density has a maximum there.", "The values leave out spin–orbit coupling."], "structure": {"cell": {"a": 13.224, "b": 4.012, "c": 12.471, "beta": 104.16}, "sites": [["Sn", "2a", 0, 0, 0], ["Sn", "4i", 0.1245, 0, 0.4388], ["Sn", "4i", 0.3349, 0, 0.1815], ["Se", "2d", 0, 0.5, 0.5], ["Se", "4i", 0.0131, 0, 0.7879], ["Se", "4i", 0.2697, 0, 0.6378], ["Se", "4i", 0.3524, 0, 0.9608]], "relaxed_in": "r²SCAN+rVV10", "starting_structure": "a calculated one from the Alexandria database"}, "values": {"mean_charges_e": {"Sn": 1.09, "Se": -0.78}, "charges_of_unlike_sites_e": {"Sn1": 1.32, "Sn2": 1.14, "Sn3": 0.93}, "mean_basin_volumes_Å3": {"Sn": 21.4, "Se": 30.5}}, "ground_state": {"method": "r²SCAN+rVV10", "program": "our DFT code", "energy_above_hull_meV_per_atom": 28, "magnetic_order": "none"}, "run_times": {"this_property": ["Our DFT code, r²SCAN+rVV10 single point with Bader charges (12 atoms, 288 k-points): 33 s on 16 vCPUs (AMD EPYC)."]}}